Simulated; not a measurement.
{"formula": "TbCdCr2O8", "space_group": "I-4m2", "property": "magnetic ground state among collinear orders", "method": {"name": "r²SCAN+U (U = 1 eV on Cr)", "program": "our DFT code", "known_error": "On oxides and halides with a U in our tests, it told rightly whether a magnet has a net moment or is an antiferromagnet in 158 of 184, missed measured ordered moments by 0.3 μB on average, and gave an order to 10 of 11 that really have none. Its competing phases and elements may have used any of our builds. Put on one zero, their energies agreed within 0.13 meV per atom in nine of ten, but about one magnetic run in fifty ended in another state."}, "notes": ["The moments are spins alone, and a site's is that within a sphere whose radius is about 0.4 of its atom's shortest bond.", "A label such as Cr1 counts that element's sites, in the structure's order.", "The polarisation is averaged over about 0.1 eV.", "Tb is calculated as trivalent, with its 4f electrons held in the core, so their moment and levels are left out. Its PAW file is pslibrary's, regenerated with an added f projector that was set by agreement with VASP."], "caution": "Some of these results are doubtful; see the notes after them.", "structure": {"cell": {"a": 7.131, "c": 6.237}, "sites": [["Tb", "2a", 0, 0, 0], ["Cd", "2c", 0, 0.5, 0.25], ["Cr", "2b", 0, 0, 0.5], ["Cr", "2d", 0, 0.5, 0.75], ["O", "8i", 0.1799, 0, 0.6653], ["O", "8i", 0.3121, 0, 0.0853]], "relaxed_in": "r²SCAN+U (U = 1 eV on Cr)", "starting_structure": "a calculated one from the Alexandria database"}, "values": {"magnetic_order_without_4f_moments": "ferromagnetic", "kind_of_order_is_decided_in_this_method": false, "net_moment_without_4f_moments_μB_per_formula_unit": 1.0, "magnetisation_without_4f_moments_T": 0.073, "site_moments_without_4f_moments_μB": {"Cr1": 0.13, "Cr2": 0.73}, "spin_polarisation_at_fermi_level_percent_without_4f_moments": 100, "whole_band_gap_of_the_insulating_spin_eV": 2.64, "list_of_orders": [{"order": "parallel spins", "energy_meV_per_magnetic_atom": 0}, {"order": "spins opposed in half of the Cr2–Cr2 pairs at 5.93 Å, all at 6.24 Å and half at 7.13 Å", "energy_meV_per_magnetic_atom": 1.5}, {"order": "spins opposed in half of the Cr2–Cr2 pairs at 5.93 Å, all at 6.24 Å and all at 7.13 Å", "energy_meV_per_magnetic_atom": 2.8}, {"order": "spins opposed in half of the Cr2–Cr2 pairs at 5.93 Å, none at 6.24 Å and all at 7.13 Å", "energy_meV_per_magnetic_atom": 7.2}, {"order": "spins opposed in all of the Cr2–Cr2 pairs at 5.93 Å, none at 6.24 Å and none at 7.13 Å", "energy_meV_per_magnetic_atom": 7.6}]}, "ground_state": {"method": "r²SCAN+U", "program": "our DFT code", "energy_above_hull_meV_per_atom": 27}, "notes_on_the_results": {"notes": ["By their coarse meshes of k-points, the list's energies can be several meV off.", "The magnetic order is undecided, since the lowest states are too close to rank with confidence. One of them has opposed spins and no net moment, and the values are for another.", "This is the lowest state found from 13 collinear starts. The list's distances and energies, per magnetic atom, are from rougher runs with fewer k-points, on the structure relaxed from parallel spins. With the two compared states relaxed and with the full k-points, the best other state lies 1.2 meV per magnetic atom higher. The gap depends on the order: in r²SCAN+U and on the same k-points, another state, with opposed spins and no net moment, has a gap of 0.24 eV. The list leaves out the state without moments, which lies at +354. The atoms that count as magnetic here are half of the Cr.", "The Cr ions lie on a symmetry axis and, by a rough count from the net moment, may have their d level partly filled, and no run started from a Jahn–Teller distortion that alternates from ion to ion. So r²SCAN+U could have missed a gap that needs such a distortion, or an order of the orbitals or charges.", "The electrons with a U may settle in several states, and this is the lowest that a search found in this cell.", "It is a half-metal, with its gap in the minority spin.", "The crystal comes out as a metal with its U, which suits insulators: a U favours moments, and an order of charges or orbitals that would open a gap can be missed."]}}